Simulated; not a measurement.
{"formula": "TaCoZn2", "space_group": "P4mm", "property": "optical response and colour of a metal", "method": {"name": "r²SCAN", "program": "dft", "known_error": "In our tests on 21 metals, its reflectance near 633 nm missed the measured one by 4 percentage points in the median, but by 19 to 28 in copper, TiN and AuAl₂, and in an earlier test by 38 in VN."}, "notes": ["The spectrum is that of independent particles, without local fields or spin–orbit coupling. The free electrons' damping isn't calculated, but taken as 0.1 eV. The transitions between bands are smeared by 0.1 eV, and their lifetimes, which would smooth peaks and dips, are left out.", "A reflectance is a flat surface's at normal incidence, and the colour is that of its mirror reflection in daylight. They and ε are means over polarisations. The film is free-standing and has that mean ε, and the sunlight is AM1.5G. The sphere is far smaller than the wavelength, and a value for a range is a mean over photon energy. The dip is the lowest clear local minimum from 390 to 750 nm, and its place is only rough.", "These are the figures of the magnetic order that is given, and can change much with that order. The plasma energy and colour can be far off if the moments are false.", "The lowest plasmon is taken as the first energy at which ε₁ rises through zero with an ε₂ under 2, or under 5 if that zero is sharp. The strongest peak of energy loss can lie far higher. Over 8 eV ε₁ often grazes zero, so the plasmon can be many eV wide, and another zero could have counted. Its energy hasn't been tested against measurement.", "The remaining notes are on the crystal's structure and ground state.", "r²SCAN puts the magnetic metals Cr, Fe and Co too low in energy beside many of their compounds, so one that has been made can seem unstable, most of all where that element is among its competing phases.", "r²SCAN can give a metal moments that are too large, or that the real one lacks, and can choose the wrong order."], "structure": {"cell": {"a": 2.861, "c": 6.867}, "sites": [["Ta", "1a", 0, 0, 0], ["Co", "1b", 0.5, 0.5, 0.2449], ["Zn", "1a", 0, 0, 0.4591], ["Zn", "1b", 0.5, 0.5, 0.7076]], "relaxed_in": "r²SCAN", "starting_structure": "a calculated one from the Alexandria database"}, "values": {"unscreened_plasma_energy_of_free_electrons_eV": 4.59, "least_unscreened_plasma_energy_over_polarisations_eV": 3.99, "polarisation_of_plasmon_and_onset": "across c", "lowest_plasmon_eV": 16.04, "interband_onset_eV": null, "reflectance_percent": {"450 nm": 44, "550 nm": 51, "633 nm": 53, "650 nm": 53}, "permittivity_at_633_nm": {"ε1": 2.3, "ε2": 22}, "dip_in_reflectance": {"wavelength_nm": 480, "reflectance_percent": 43}, "interband_ε2": {"0.5 eV": 29, "0.75 eV": 41, "1 eV": 40, "1.25 eV": 31, "1.5 eV": 24, "2 eV": 22, "3 eV": 16, "5 eV": 12}, "colour_CIELAB": {"L*": 76, "a*": 4, "b*": 7, "C*": 8}, "sunlight_absorbed_by_an_opaque_piece_percent": 44, "daylight_through_a_10_nm_film_percent": 26, "width_of_hyperbolic_range_eV": 0.0, "absorption_of_a_small_sphere_in_water_um2_per_um3": {"400 to 700 nm": 13, "700 to 1350 nm": 5.3}, "mean_interband_ε2_from_800_to_2500_nm": 34}, "ground_state": {"method": "r²SCAN", "program": "dft", "energy_above_hull_meV_per_atom": 110, "magnetic_order": "antiferromagnetic"}, "notes_on_the_results": {"notes": ["The free electrons' plasma energy is 4.59 eV (4.9 across c and 4.0 along c). The plasmon is given for light polarised across c, where the crystal conducts best. That polarisation's ε₁ first rises through zero at 1.72 eV, but with an ε₂ of 18 that is too damped to count as a plasmon. The lowest zero that is sharp, or has little loss, is the plasmon at 16.04 eV.", "Up to 8 eV, the mean ε₂ of the transitions between bands has local peaks of 41 at 0.9 eV and 21 at 3.7 eV. For light polarised across c, the ε₂ of the transitions between bands is already over 1 at 0.3 eV, the lowest energy that is looked at, so no onset is given. A clear window, in which it stays under 1 just above the plasmon, is looked for only where the plasmon lies under 5 eV.", "At 633 nm, by axis, ε is 3.9 + 20i across c and −0.81 + 25i along c. Depending on the polarisation, it reflects 51% across c and 58% along c, a contrast of 7 points.", "Between 0.5 and 5 eV, a small sphere of it in water absorbs with its most prominent peak at 2.34 eV, where its cross-section for each volume is 17 μm² per μm³ and ε is −0.69 + 11i for the polarisation that absorbs most. By 5 eV that cross-section has risen further, to 43. The sphere's plasmon needs ε₁ near −3.5 and a small ε₂.", "From 0.62 eV to 1.04 eV, ε₁ is negative for one polarisation and positive for another, and that is the widest of several such stretches. But to count as hyperbolic it has to be larger in size than ε₂ in both, and no such range is 0.05 eV wide. Within that stretch it comes nearest at 0.70 eV, where ε is −11 + 48i across c and 9.6 + 41i along c."]}, "run_times": {"this_property": ["r²SCAN single point with independent-particle optics (8 atoms, 1,944 k-points, 112 bands, k·p interpolation between the k-points, spin-polarised): 1.9 min on 16 vCPUs (AMD EPYC)."]}}